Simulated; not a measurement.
{"formula": "U2Cr30P19", "space_group": "P-6", "property": "Bader charges", "method": {"name": "r²SCAN, with Bader's analysis of the density", "program": "our DFT code", "known_error": "In our tests on over 100 crystals, our DFT code's and VASP's mean charges of an element differed by 0.01 e in the median, and by about 0.3 e at most, in perchlorates, where our DFT code's match a calculation with all the electrons."}, "notes": ["Sites are numbered by element in the order of the structure's list, and are given only where an element's atoms differ by 0.05 e or more.", "A range is over the atoms of one site, which the magnetic order or its distortion makes unlike.", "A Bader charge is not an oxidation state: in a salt it's usually smaller, and in an alloy it also counts how the atoms share the space.", "Our own script averages the atoms' charges, and gives any maximum of the density on a bond between two like atoms of a non-metal or metalloid to those atoms.", "Electrons between the atoms, as in an electride, count as an atom's unless the density has a maximum there.", "The values leave out spin–orbit coupling.", "The remaining notes are on the crystal's structure and ground state.", "r²SCAN puts the magnetic metals Cr, Fe and Co too low in energy beside many of their compounds, so one that has been made can seem unstable, most of all where that element is among its competing phases.", "A partly filled 5f shell has several states in r²SCAN, and a calculation can end in one that is up to 0.1 eV per atom above the lowest, with another gap and another ranking of the magnetic orders. In our tests, r²SCAN's volumes for metals with moments on uranium ran from 4% too small to 7% too large.", "DFT can miss strong correlation in the 5f bands of uranium, so the real states at the Fermi level may be quite different.", "r²SCAN can give a metal moments that are too large, or that the real one lacks, and can choose the wrong order.", "r²SCAN's large moments on Cr made several metals' volumes over 5% too large in our tests."], "caution": "The crystal's structure or ground state is in some doubt; see the notes after the results.", "values": {"mean_charges_e": {"U": 1.43, "Cr": 0.76, "P": -1.35}, "charges_of_unlike_sites_e": {"Cr1": 0.81, "Cr2": 0.64, "Cr3": 0.77, "Cr4": 0.78, "Cr5": 0.65, "Cr6": 0.64, "Cr7": 0.83, "Cr8": 0.78, "Cr9": 0.79, "Cr10": 0.88, "P1": -1.49, "P2": -1.36, "P3": -1.34, "P4": -1.34, "P5": -1.36, "P6": {"from": -1.35, "to": -1.29}, "P7": -1.31}, "mean_basin_volumes_Å3": {"U": 18.6, "Cr": 10.4, "P": 16.7}}, "structure": {"cell": {"a": 14.855, "c": 3.493}, "sites": [["U", "1a", 0, 0, 0], ["U", "1d", "1/3", "2/3", 0.5], ["Cr", "3j", 0.0767, 0.2688, 0], ["Cr", "3j", 0.1732, 0.4908, 0], ["Cr", "3j", 0.2716, 0.1337, 0], ["Cr", "3j", 0.4034, 0.0474, 0], ["Cr", "3j", 0.4842, 0.264, 0], ["Cr", "3k", 0.021, 0.8448, 0.5], ["Cr", "3k", 0.0603, 0.5383, 0.5], ["Cr", "3k", 0.1475, 0.7508, 0.5], ["Cr", "3k", 0.3793, 0.3119, 0.5], ["Cr", "3k", 0.5804, 0.1959, 0.5], ["P", "1e", "2/3", "1/3", 0], ["P", "3j", 0.0364, 0.7511, 0], ["P", "3j", 0.1763, 0.6533, 0], ["P", "3j", 0.4984, 0.4294, 0], ["P", "3k", 0.078, 0.3827, 0.5], ["P", "3k", 0.16, 0.0188, 0.5], ["P", "3k", 0.3942, 0.1528, 0.5]], "relaxed_in": "r²SCAN", "starting_structure": "a calculated one from the Materials Project"}, "ground_state": {"method": "r²SCAN", "program": "our DFT code", "energy_above_hull_meV_per_atom": 39, "magnetic_order": "ferrimagnetic", "kind_of_order_is_decided_in_this_method": false}, "notes_on_the_results": {"notes": ["The remaining notes are on the crystal's structure and ground state.", "The ground state's moments on uranium are the spins alone, without the orbital moments that spin–orbit coupling brings. The real moments on uranium, and their order, may be quite different, and in many such metals they vanish.", "The magnetic order is undecided, since the lowest states are too close to rank with confidence.", "In its magnetic order, a distortion strains the crystal by up to 0.2% and shifts atoms by up to 0.08 Å, which is averaged out in the structure that is given."]}, "run_times": {"this_property": ["Our DFT code, r²SCAN single point with Bader charges (51 atoms, 224 k-points, spin-polarised): 2.3 h on 16 vCPUs (Intel Xeon)."]}}